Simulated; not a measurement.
{"formula": "K2AuInCl6", "space_group": "P1", "property": "effective masses", "method": {"name": "r²SCAN+rVV10 without spin–orbit coupling or phonons, as the bare bands' conductivity masses, averaged over each edge's carriers at 300 K", "program": "The DFT code and BoltzTraP2 26.3.1", "known_error": "We have no test on bands as narrow as its holes', whose masses depend strongly on the functional, and whose real carriers often hop as small polarons, while in our tests the electrons' masses of 12 semiconductors were 8% off HSE06's."}, "notes": ["A carrier's mass is the harmonic mean over directions.", "The distance to the next band is the least at one k-point, among the states within 0.1 eV of the edge.", "Spin–orbit coupling on its heavy atoms can change the masses markedly.", "Coordinates of k are in the reciprocal axes of the conventional cell.", "The remaining notes are on the crystal's structure and ground state.", "In our tests on compounds of Rh, Ir, Pd, Pt or Au with oxygen or a halogen, the gap in r²SCAN+rVV10 was typically 30 to 50% narrower than HSE06's, which may itself be too wide.", "With spin–orbit coupling a gap in r²SCAN+rVV10 is usually too narrow, so it needn't be nearer the real one than the gap without."], "caution": "The crystal's structure or ground state is in some doubt; see the notes after the results.", "structure": {"cell": {"a": 7.486, "b": 7.47, "c": 7.147, "alpha": 90.59, "beta": 119.11, "gamma": 121.97}, "sites": [["K", "1a", 0, 0, 0], ["K", "1a", 0.0726, 0.5268, 0.5622], ["Au", "1a", 0.7431, 0.9671, 0.4333], ["In", "1a", 0.5155, 0.2757, 0.7417], ["Cl", "1a", 0.401, 0.4594, 0.466], ["Cl", "1a", 0.4132, 0.4082, 0.962], ["Cl", "1a", 0.5091, 0.0833, 0.411], ["Cl", "1a", 0.5645, 1.014, 0.931], ["Cl", "1a", 0.9828, 0.5682, 0.954], ["Cl", "1a", 1.0122, 0.8977, 0.4512]], "relaxed_in": "r²SCAN+rVV10", "starting_structure": "a calculated one from the Alexandria database"}, "values": {"electron_mass_mₑ": 0.65, "electron_masses_by_direction_mₑ": {"at 17° from a": 0.52, "at 17° from the normal to the ab plane": 0.7, "at 18° from the normal to the ac plane": 0.81}, "electron_density_of_states_mass_mₑ": 0.65, "effective_density_of_conduction_states_at_300_K_per_cm3": 1.3e+19, "conduction_bottom_at": "Γ", "distance_to_the_next_conduction_band_eV": 1.41, "hole_mass_mₑ": 5.6, "hole_masses_by_direction_mₑ": {"at 21° from [01−1]": 4.2, "at 10° from the normal to the bc plane": 5.1, "at 21° from [011]": 9.7}, "hole_density_of_states_mass_mₑ": 7.7, "effective_density_of_valence_states_at_300_K_per_cm3": 5.4e+20, "valence_top_at": "zone-boundary point k = (0.5, 0, −0.5)", "distance_to_the_next_valence_band_eV": 0.14}, "ground_state": {"method": "r²SCAN+rVV10", "program": "dft", "energy_above_hull_meV_per_atom": 60, "magnetic_order": "none"}, "notes_on_the_results": {"notes": ["The remaining notes are on the crystal's structure and ground state.", "The crystal's relaxation moved far from the starting structure."]}, "run_times": {"this_property": ["r²SCAN+rVV10 single point with band energies, 5 runs (10 atoms, 48 k-points): from 19 s (bands at 112 k-points) to 42 s (bands at 320 k-points) on 16 vCPUs (Intel Xeon), summing to 2.5 min.", "BoltzTraP2, band interpolation and Boltzmann transport (10 atoms, 4 bands, 630 irreducible k-points): 7 s on 4 vCPUs (Intel Xeon).", "Together these used 41 vCPU-minutes."]}}